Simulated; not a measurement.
{"formula": "C5H5BrCuIN2", "space_group": "P2_1/c", "property": "spin–orbit splittings at the band edges", "method": {"name": "r²SCAN with spin–orbit coupling", "program": "dft", "known_error": "In our tests on 11 semiconductors with no atom heavier than tellurium, r²SCAN's split-off energies were typically 5% under the measured ones (in Carrier and Wei, arXiv:cond-mat/0403409), while its gaps are usually too narrow, and its spin splittings have had only one test against measurement (Sakano et al., arXiv:1205.3005)."}, "notes": ["The bands, and so the gap, were made self-consistent with spin–orbit coupling, with no atom moved.", "The crystal has an inversion, which with time reversal keeps every level twofold, so no band's spins are split.", "The remaining notes are on the crystal's structure and ground state.", "r²SCAN binds monovalent Cu in halides too weakly against divalent Cu and the metal, by 0.3 to 0.5 eV for each Cu atom in our tests against measurement. So it makes the real CuCl, CuBr and CuI unstable, and halides with less Cu too stable.", "r²SCAN+rVV10 puts Cu's and Ag's filled d levels too high, so such a compound's gap is typically 0.6 to 1.1 eV too narrow, and can close."], "values": {"r²SCAN_gap_without_the_coupling_eV": 1.85, "r²SCAN_gap_with_the_coupling_eV": 1.79, "valence_top_at": "Γ", "conduction_bottom_at": "Γ", "valence_spin_splitting_meV": 0, "valence_spin_splitting_coefficient_α_eV_Å": 0, "conduction_spin_splitting_meV": 0, "conduction_spin_splitting_coefficient_α_eV_Å": 0}, "structure": {"cell": {"a": 8.704, "b": 4.104, "c": 21.569, "beta": 97.64}, "sites": [["Cu", "4e", 0.0395, 0.1789, 0.207], ["C", "4e", 0.1698, 0.5404, 0.5968], ["C", "4e", 0.2799, 0.6291, 0.5597], ["C", "4e", 0.3502, 0.2519, 0.1632], ["C", "4e", 0.434, 0.54, 0.577], ["C", "4e", 0.4687, 0.1545, 0.1289], ["N", "4e", 0.2037, 0.1405, 0.149], ["N", "4e", 0.3829, 0.0485, 0.7138], ["H", "4e", 0.05, 0.6145, 0.5853], ["H", "4e", 0.2908, 0.5539, 0.2305], ["H", "4e", 0.4136, 0.7366, 0.3567], ["H", "4e", 0.4772, 0.5976, 0.2153], ["H", "4e", 0.4754, 0.1188, 0.9495], ["I", "4e", 0.1486, 0.1673, 0.3252], ["Br", "4e", 0.2194, 0.6471, 0.9834]], "relaxed_in": "r²SCAN+rVV10", "starting_structure": "a measured one from the Crystallography Open Database"}, "ground_state": {"method": "r²SCAN+rVV10", "program": "dft", "energy_above_hull_meV_per_atom": 239, "magnetic_order": "none"}, "notes_on_the_results": {"notes": ["Without the coupling, neither edge is a threefold level that lies clear of the other bands, so no split-off energy is given."]}, "run_times": {"this_property": ["r²SCAN single point, 2 runs (60 atoms): 12 s (18 k-points) and 21 s (56 k-points) on 16 vCPUs (AMD EPYC).", "r²SCAN single point with band energies, 3 runs (60 atoms, 18 k-points): from 22 s (bands at 20 k-points) to 39 s (bands at 63 k-points) on 16 vCPUs (AMD EPYC), summing to 86 s.", "r²SCAN+SOC single point with band energies (60 atoms, 18 k-points, with a search for the band edges over many further k-points): 40 s on 16 vCPUs (AMD EPYC).", "Together these used 42 vCPU-minutes."]}}